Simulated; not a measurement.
{"title": "HF replacing NH₂ on (*O)₃Si(NH₂), with NH₃ as the proton's relay, on α-cristobalite SiO₂(101) with 4.9 NH₂ per nm²", "sort": "exchange of an end group", "process": "chemical etching, by neutral molecules or atoms in a vacuum, with no ions, light or solvent", "equation": "(*O)₃Si(NH₂) + HF(g) + NH₃(g) → (*O)₃SiF + NH₃(g) + NH₃(g)", "notation": "A star marks an atom that is bound to the rest of the solid, a dot a dangling bond, and (g) one molecule or atom in the gas.", "surface": "α-cristobalite SiO₂(101) with 4.9 NH₂ per nm².", "molecules": ["HF, hydrogen fluoride", "NH₃, ammonia"], "series": [{"series": "A molecule breaks one of a surface atom's bonds (the etchant: HF; the surface: α-cristobalite SiO₂(101) with 4.9 NH₂ per nm²; the site: 1; the bond: to NH₂; the atom's end groups: (NH₂); the atom's bonds to the solid: 3)", "what_changes": "the proton's relay", "here": "NH₃"}, {"series": "A molecule breaks one of a surface atom's bonds (the etchant: HF; the proton's relay: NH₃; the atom's end groups: (NH₂); the atom's bonds to the solid: 3; the kind of bond: an end group's)", "what_changes": "the surface and its site", "here": "α-cristobalite SiO₂(101) with 4.9 NH₂ per nm²; site 1; (*O)₃Si(NH₂); bond to NH₂"}], "method": {"slab": "The slab was cut from the bulk crystal, with two sheets of tetrahedra. Its lowest layers are held at the bulk's places, and their cut bonds are capped with H. Its top was annealed with the learned potential PET-MAD-S 1.6, and r²SCAN+rVV10 then chose among several forms. For this record DFT relaxed all but the 40 held atoms of the slab's 120 (Si₃₂N₈H₂₄O₅₆), in a periodic cell of 12.86 by 12.86 Å at 99° (1.63 nm²) that is 25 Å high. The cell's sides and the held atoms' places were set beforehand, with our DFT code, another plane-wave PAW code.", "dft": "Plane-wave PAW DFT in VASP 6.6.1, with a cutoff of 500 eV, the Γ point alone, Gaussian smearing of 0.01 eV and a dipole correction. Each gas is one molecule in a box, at the same cutoff. The PAW datasets are VASP's F_GW_new, H_GW, N_GW_new, O_GW_new and Si, whose projectors are applied in real space on slabs. Structures were converged on r²SCAN+rVV10's own forces, to 0.03 eV/Å unless a doubt says otherwise, by our optimiser, in which a learned potential only chooses the next point. Each energy is then a single point from a fresh start, with its total moment held at a whole number. Where a closed shell on a slab had orbitals that polarise easily, or a narrow gap, a start with opposed moments was tried too, and a triplet if that won, if the gap was narrow or, in r²SCAN+rVV10, if one atom had filled and empty levels close together. A molecule with a small gap was tried at other total moments. Other methods began from r²SCAN+rVV10's moments, and on a slab kept an open shell's total. The lowest state is given, and that search can miss a lower one. The values in HSE06-D3(BJ), rev-vdW-DF2 and RPBE are such single points on r²SCAN+rVV10's structures, and not those methods' own minima or saddles. RPBE has no dispersion term, so can put a state that dispersion binds, as it does a large adsorbed molecule, far too high. Short launches in RPBE start each run, seed its spins, and print the charges of r²SCAN+rVV10's orbitals, which they then hold still. Their energies and forces, of which VASP can warn, aren't used. HSE06's exact exchange is on VASP's coarser grid (PRECFOCK = Fast), which by an estimate puts about 1% of such cases off by 0.02 to 0.05 eV, or over 10% of a small value.", "search": "Paths were searched with the potential PET-MAD (PET-MAD-S 1.6, learned from r²SCAN without spin), with D3(BJ) added. From 1 choice of reacting atoms it relaxed 179 poses with the bonds half made, tried to climb from 29 of them to saddles, and drove the bonds from 16 other starts, and found 27 paths, repeats included. 9 of the lowest paths were then tried in DFT. The record gives one that runs downhill from the gas if there is one, and otherwise the lowest, preferring those without side reactions. Each saddle has a negative curvature in DFT, and was followed down on both sides. A lower path, or another reaction altogether, may exist. Any barrier between the gas and the path's start wasn't searched for in DFT. Beside those counts, a second search from 40 new starts, with another learned potential, offered DFT two further paths. The path that is given came from it. The lowest product was also sought by a second search, from new starts. Adsorbed forms were then sought again, by 350 relaxations on PET-MAD, this time also keeping those in which a proton passes to a base. Some began on the nearby NH₂ groups, which was only tried for hydrogen halides. DFT relaxed 1 of the new forms. DFT also relaxed an adsorbed form that an earlier search had met on this surface, for this step or another. That gave the adsorbed complex.", "clusters": "A value “on a cluster” is the slab's in HSE06-D3(BJ), plus the named method's less HSE06-D3(BJ)'s on H9FN2O3Si, which is cut from each structure around the reacting atoms, with H on its 3 cut bonds. A gas is its own cluster. Those runs are PySCF's, all-electron and scalar-relativistic (X2C), with density fitting and no counterpoise correction. The functionals are in x2c-TZVPPall with added diffuse functions, and the VV10 and rVV10 terms are evaluated on densities that were converged without them. CCSD(T) is on restricted Hartree–Fock orbitals in x2c-TZVPPall, with a frozen core, and without the empty natural orbitals that MP2 and HSE06 hardly fill. MP2 adds those orbitals and the step to x2c-QZVPPall with diffuse functions, without extrapolating. Whatever the cluster leaves out, such as most of a molecule's binding by dispersion, stays the hybrid's. As a test of the cut, the change from r²SCAN+rVV10 to HSE06-D3(BJ) in the reaction energy differs by 0.00 eV between cluster and slab, or 0% of that value. In six steps of deposition, ωB97M-V's values on a cluster lay a mean 0.07 eV (6%) from its values on the whole slab in our DFT code, mostly binding more, and 0.19 eV (25%) for one adsorption.", "zero_point_terms": "They are harmonic, from the vibrations of 13 atoms at and around the reacting bonds, with all the others held. DFT's are from central differences of 0.03 Å, which soften the turning of an X–H, so that a free H₂'s or HF's reads up to about 200i cm⁻¹. "}, "known_errors": ["Where 17 saddles from the same search were set against experiments, mostly for small molecules on silicon and metals, r²SCAN+rVV10's energy from the gas was off by 0.38 eV on average (70% of their mean size), and too low in 16. Against seven measured activation energies of eliminations from silanes, halodisilanes and germanes in the gas, r²SCAN+rVV10 with zero-point terms was off by 0.18 eV on average (8%), and missed our mark on the changes between like reactions (0.28 eV off, or about 100% of their mean size). On those molecules ωB97M-V (7%) and CCSD(T) (5%) met our marks. The highest step of one atom's removal didn't predict the measured activation energies of eight whole etches of Si and SiO₂, and missed our mark. Three of those, all by halogens or their atoms, had a stage for which no path to a stable product was found, and the other five were off by 0.8 eV on average (about 80%). These checks, and any counts of repeated searches, are from calculations in our DFT code, another code. The quickest 26 of 28 steps that were searched afresh in both codes had the same sort of outcome, though in one a search found only a part of the path. Their r²SCAN+rVV10 barriers and other energies differed by a mean 0.018 eV (under 2%), and by at most 0.05 eV but for two reaction energies (0.13 and 0.28 eV), whose searches probably found different products. The other 2 weren't compared.", "In a random 44 steps with a whole barrier, a harder search from another seed moved that by a mean 0.04 eV (3%), and lowered no highest saddle by over 0.05 eV, but in two it found only a barrier 0.3 or 0.5 eV (5 or 48%) higher. Of eight with a partial or stray path, it lowered one by 1.05 eV (75% of those barriers' mean). Of 11 with no barrier, it gave a saddle in one. ", "Energies are electronic ones, extrapolated to no smearing, with no zero-point, thermal or entropy terms and no spin–orbit coupling. They hold for this slab and coverage, and the slab's size wasn't varied for this case.", "A lower adsorbed form may still lie nearby. "], "doubts": ["Some of these results are doubtful; see the notes after them."], "reacting_bonds": {"mechanism_searched": "The reacting Si atom gains F, and the N atom from which it parts gains H. The proton goes by way of NH₃, which takes it and gives up one of its own.", "site_and_mechanism": "by a relay", "bonds_to_form": ["Si81–F121", "N123–H122", "N109–H124"], "bonds_to_break": ["F121–H122", "N123–H124", "Si81–N109"]}, "outcome": "Three saddles were found on the path. The step's largest rise is from the path's end to the products apart.", "values": [{"quantity": "barrier", "definition": "The energy of saddle 2 less that of the adsorbed complex. It's the path's largest rise from a minimum to a later saddle. The path itself starts 0.40 eV above the latter, and no barrier between those two was calculated.", "eV": {"r²SCAN+rVV10": 0.68, "CCSD(T) on a cluster": null, "HSE06-D3(BJ)": 0.75, "rev-vdW-DF2": 0.69, "RPBE": 0.79, "ωB97M-V on a cluster": null}, "agreement": "The slab's 3 methods with dispersion span 0.07 eV, or 10% of r²SCAN+rVV10's value.", "zero_point_term_to_add_eV": {"r²SCAN+rVV10": 0.02}}, {"quantity": "saddle's energy from the gas", "definition": "The energy of saddle 2 less that of the reactants apart. It's negative where the saddle lies below the gas's level.", "eV": {"r²SCAN+rVV10": -0.69, "CCSD(T) on a cluster": -0.34, "HSE06-D3(BJ)": -0.51, "rev-vdW-DF2": -0.56, "RPBE": 0.22, "ωB97M-V on a cluster": -0.45}, "agreement": "The slab's 3 methods with dispersion agree on the sign, and span 0.18 eV, or 26% of r²SCAN+rVV10's value. RPBE, without dispersion, has the opposite sign to r²SCAN+rVV10.", "zero_point_term_to_add_eV": {"r²SCAN+rVV10": 0.18}}, {"quantity": "reverse barrier", "definition": "The energy of saddle 2 less that of the path's end. It's the largest such rise on the way back from the path's end.", "eV": {"r²SCAN+rVV10": 0.94, "CCSD(T) on a cluster": 1.24, "HSE06-D3(BJ)": 1.02, "rev-vdW-DF2": 0.92, "RPBE": 1.26, "ωB97M-V on a cluster": 1.1}, "agreement": "The slab's 3 methods with dispersion span 0.10 eV, or 11% of r²SCAN+rVV10's value.", "zero_point_term_to_add_eV": {"r²SCAN+rVV10": 0.01}}, {"quantity": "largest rise", "definition": "Each method's own largest rise from one state to a later one, between the reactants and the products, among the states that it calculated. In r²SCAN+rVV10 it's from the path's end to the products apart.", "eV": {"r²SCAN+rVV10": 0.78, "CCSD(T) on a cluster": 0.76, "HSE06-D3(BJ)": 0.77, "rev-vdW-DF2": 0.73, "RPBE": 0.79, "ωB97M-V on a cluster": 0.76}, "agreement": "The slab's 3 methods with dispersion span 0.05 eV, or 6% of r²SCAN+rVV10's value.", "zero_point_term_to_add_eV": {"r²SCAN+rVV10": -0.13}}, {"quantity": "adsorption energy", "definition": "The energy of the adsorbed complex less that of the reactants apart. It's negative where the gas binds, before it reacts. Only places near the reacting sites were searched.", "eV": {"r²SCAN+rVV10": -1.37, "CCSD(T) on a cluster": null, "HSE06-D3(BJ)": -1.25, "rev-vdW-DF2": -1.24, "RPBE": -0.57, "ωB97M-V on a cluster": null}, "agreement": "The slab's 3 methods with dispersion agree on the sign, and span 0.13 eV, or 9% of r²SCAN+rVV10's value. RPBE, without dispersion, has the same sign as r²SCAN+rVV10.", "zero_point_term_to_add_eV": {"r²SCAN+rVV10": 0.17}}, {"quantity": "reaction energy", "definition": "The energy of the products apart less that of the reactants apart. It's negative where the step releases energy. The surface after was relaxed from this path's end, and may not be in its lowest form.", "eV": {"r²SCAN+rVV10": -0.85, "CCSD(T) on a cluster": -0.82, "HSE06-D3(BJ)": -0.76, "rev-vdW-DF2": -0.75, "RPBE": -0.91, "ωB97M-V on a cluster": -0.79}, "agreement": "The slab's 3 methods with dispersion agree on the sign, and span 0.10 eV, or 12% of r²SCAN+rVV10's value. RPBE, without dispersion, has the same sign as r²SCAN+rVV10.", "zero_point_term_to_add_eV": {"r²SCAN+rVV10": 0.04}}, {"quantity": "reaction energy before anything leaves", "definition": "The energy of the path's end less that of the reactants apart.", "eV": {"r²SCAN+rVV10": -1.64, "CCSD(T) on a cluster": -1.58, "HSE06-D3(BJ)": -1.53, "rev-vdW-DF2": -1.48, "RPBE": -1.04, "ωB97M-V on a cluster": -1.56}, "agreement": "The slab's 3 methods with dispersion agree on the sign, and span 0.16 eV, or 10% of r²SCAN+rVV10's value. RPBE, without dispersion, has the same sign as r²SCAN+rVV10.", "zero_point_term_to_add_eV": {"r²SCAN+rVV10": 0.17}}, {"quantity": "desorption energy of what leaves", "definition": "The energy of the products apart less that of the path's end. It includes the surface's relaxation afterwards, and no barrier to it was searched for.", "eV": {"r²SCAN+rVV10": 0.78, "CCSD(T) on a cluster": 0.76, "HSE06-D3(BJ)": 0.77, "rev-vdW-DF2": 0.73, "RPBE": 0.13, "ωB97M-V on a cluster": 0.76}, "agreement": "The slab's 3 methods with dispersion agree on the sign, and span 0.05 eV, or 6% of r²SCAN+rVV10's value. RPBE, without dispersion, has the same sign as r²SCAN+rVV10.", "zero_point_term_to_add_eV": {"r²SCAN+rVV10": -0.13}}], "rate_constants": {"about": "log₁₀ of rates in s⁻¹ over one saddle at one site, by harmonic transition-state theory. Each takes its method's energies, and r²SCAN+rVV10's quantum vibrations of the atoms that the zero-point terms cover, with those under 50 cm⁻¹ raised to that. The spread is that of the methods with dispersion. It isn't the whole error, since tunnelling, other paths, anharmonic motion and the other atoms' entropy are left out. None is given where a barrier is too low for the theory, or from a molecule that the method binds by under 3kT. They haven't been checked against measurements, and aren't rates of growth or etching.", "tables": [{"of": "From the adsorbed complex over saddle 2. The molecule can desorb instead, so this doesn't rank gases by how readily they react. Another stretch of the step rises by more than this barrier, so the whole step can be slower.", "rates": [{"celsius": 25, "log10_per_second": {"r²SCAN+rVV10": -0.1, "HSE06-D3(BJ)": -1.3, "rev-vdW-DF2": -0.3, "RPBE": -2.0}, "spread_in_decades": 1.2}, {"celsius": 250, "log10_per_second": {"r²SCAN+rVV10": 4.7, "HSE06-D3(BJ)": 4.0, "rev-vdW-DF2": 4.6, "RPBE": 3.6}, "spread_in_decades": 0.7}, {"celsius": 600, "log10_per_second": {"r²SCAN+rVV10": 7.3, "HSE06-D3(BJ)": 6.9, "rev-vdW-DF2": 7.2, "RPBE": 6.6}, "spread_in_decades": 0.4}]}, {"of": "Backwards from the path's end over saddle 2. The molecule can desorb instead, so this doesn't rank gases by how readily they react.", "rates": [{"celsius": 25, "log10_per_second": {"r²SCAN+rVV10": -5.8, "CCSD(T) on a cluster": -10.8, "HSE06-D3(BJ)": -7.2, "rev-vdW-DF2": -5.5, "RPBE": null, "ωB97M-V on a cluster": -8.5}, "spread_in_decades": 5.3}, {"celsius": 250, "log10_per_second": {"r²SCAN+rVV10": 0.5, "CCSD(T) on a cluster": -2.4, "HSE06-D3(BJ)": -0.3, "rev-vdW-DF2": 0.7, "RPBE": null, "ωB97M-V on a cluster": -1.1}, "spread_in_decades": 3.1}, {"celsius": 600, "log10_per_second": {"r²SCAN+rVV10": 3.7, "CCSD(T) on a cluster": 2.0, "HSE06-D3(BJ)": 3.3, "rev-vdW-DF2": 3.9, "RPBE": null, "ωB97M-V on a cluster": 2.8}, "spread_in_decades": 1.9}]}]}, "notes": ["Where two minima follow each other on the path, the saddle between them wasn't located. They can differ in conformation or in bonding.", "A separate search over sites and conformers found no product of this equation alone that lies more than 0.05 eV below this path's.", "CCSD(T) on a cluster gave no energy for the adsorbed complex. That calculation wasn't run.", "ωB97M-V on a cluster gave no energy for the adsorbed complex. That calculation wasn't run."], "states": {"about": "All of these are r²SCAN+rVV10's, unless a key names another method. An atom's number is its place in the cell, and a bonded neighbour is any atom within about 1.3 times the sum of the covalent radii, which at a saddle can be a mere contact. Energies count from the surface before the step, with any arriving gas far away. An imaginary wavenumber is from DFT's curvature along a direction that the optimiser's model gave, so its size is roughly a lower limit. Stiff vibrations are the harmonic ones above 1300 cm⁻¹, of the atoms around the reacting bonds alone. A slab's gap and edges are those of the whole thin slab at its k-points, surface states and underside included, so they aren't the material's own. Where a molecule has no bound empty level, its LUMO is a state of its box. The dipole is the whole cell's, and is positive where its positive end is on top. Bader's charges are from VASP's smooth valence density, in basins that critic2 found, and in tests lay up to 0.23 e from those of our DFT code (about 6% of Si's, and 10% of H's). ", "in_order": [{"state": "the surface before the step", "is": "a minimum", "lengths_Å": {"Si81–N109": 1.71}, "stiff_vibrations_per_cm": [1560, 3468, 3613], "bonded_neighbours_Å": {"Si81": "O78 1.62, O85 1.62, O57 1.63, N109 1.71", "N109": "H117 1.01, H113 1.02, Si81 1.71"}, "bader_charges_e": {"Si81": 3.21, "N109": -1.69}, "gap_eV": {"r²SCAN+rVV10": 5.43, "HSE06-D3(BJ)": 6.05}, "band_edges_from_the_vacuum_eV": {"r²SCAN+rVV10": {"highest_filled": -5.93, "lowest_empty": -0.5}, "HSE06-D3(BJ)": {"highest_filled": -6.7, "lowest_empty": -0.64}}, "dipole_e_Å": 1.29}, {"state": "the first arriving gas", "is": "a molecule of HF", "lengths_Å": {"F121–H122": 0.92}, "stiff_vibrations_per_cm": [4055], "bonded_neighbours_Å": {"F121": "H122 0.92", "H122": "F121 0.92"}, "bader_charges_e": {"F121": -0.77, "H122": 0.77}, "homo_lumo_gap_eV": {"r²SCAN+rVV10": 9.72, "HSE06-D3(BJ)": 10.73}}, {"state": "the second arriving gas", "is": "a molecule of NH₃", "lengths_Å": {"N123–H124": 1.01}, "stiff_vibrations_per_cm": [1663, 1665, 3449, 3570, 3574], "bonded_neighbours_Å": {"N123": "H125 1.01, H124 1.01, H126 1.01", "H124": "N123 1.01"}, "bader_charges_e": {"N123": -1.23, "H124": 0.41}, "homo_lumo_gap_eV": {"r²SCAN+rVV10": 6.21, "HSE06-D3(BJ)": 6.75}}, {"state": "the adsorbed complex", "is": "a minimum off the path, the lowest that was found with the gas whole, which may lie at another site", "energy_eV": -1.37, "lengths_Å": {"N123–H122": 1.35, "F121–H122": 1.09, "N123–H124": 1.02, "F121–H113": 1.88, "F121–H114": 1.96}, "bonded_neighbours_Å": {"H113": "N109 1.02", "H114": "N110 1.02", "F121": "H122 1.09", "H122": "F121 1.09, N123 1.35", "N123": "H125 1.02, H126 1.02, H124 1.02, H122 1.35", "H124": "N123 1.02"}, "bader_charges_e": {"H113": 0.49, "H114": 0.51, "F121": -0.81, "H122": 0.67, "N123": -1.29, "H124": 0.49, "sum over the atoms from the gas": -0.01}, "gap_eV": {"r²SCAN+rVV10": 5.09, "HSE06-D3(BJ)": 5.79}, "dipole_e_Å": 0.7}, {"state": "the path's start", "is": "a minimum", "energy_eV": -0.97, "lengths_Å": {"Si81–F121": 3.76, "N123–H122": 1.46, "N109–H124": 2.43, "F121–H122": 1.03, "N123–H124": 1.02, "Si81–N109": 1.71}}, {"state": "saddle 1", "is": "a saddle", "energy_eV": -0.74, "lengths_Å": {"Si81–F121": 2.25, "N123–H122": 1.22, "N109–H124": 2.74, "F121–H122": 1.2, "N123–H124": 1.03, "Si81–N109": 1.72}, "angles_deg": {"H122–F121–Si81": 101, "N109–Si81–F121": 78, "F121–H122–N123": 175, "H124–N123–H122": 109, "N123–H124–N109": 102, "Si81–N109–H124": 93}, "bonded_neighbours_Å": {"Si81": "O85 1.62, O78 1.64, O57 1.67, N109 1.72, F121 2.25", "N109": "H117 1.01, H113 1.01, Si81 1.72", "F121": "H122 1.20, Si81 2.25", "H122": "F121 1.20, N123 1.22", "N123": "H126 1.01, H124 1.03, H125 1.04, H122 1.22", "H124": "N123 1.03"}, "bader_charges_e": {"Si81": 3.22, "N109": -1.63, "F121": -0.81, "H122": 0.64, "N123": -1.36, "H124": 0.52}, "gap_eV": {"r²SCAN+rVV10": 5.07, "HSE06-D3(BJ)": 5.66}, "dipole_e_Å": 1.42}, {"state": "intermediate 1", "is": "a minimum", "energy_eV": -0.86, "lengths_Å": {"Si81–F121": 1.82, "N123–H122": 1.07, "N109–H124": 3.02, "F121–H122": 1.48, "N123–H124": 1.04, "Si81–N109": 1.74}}, {"state": "intermediate 2", "is": "a minimum", "energy_eV": -0.71, "lengths_Å": {"Si81–F121": 1.73, "N123–H122": 1.01, "N109–H124": 1.6, "F121–H122": 3.37, "N123–H124": 1.11, "Si81–N109": 1.78}}, {"state": "saddle 2", "is": "a saddle", "energy_eV": -0.69, "lengths_Å": {"Si81–F121": 1.72, "N123–H122": 1.01, "N109–H124": 1.39, "F121–H122": 3.42, "N123–H124": 1.22, "Si81–N109": 1.8}, "angles_deg": {"H122–F121–Si81": 103, "N109–Si81–F121": 85, "F121–H122–N123": 47, "H124–N123–H122": 114, "N123–H124–N109": 171, "Si81–N109–H124": 101}, "imaginary_wavenumber_per_cm": 408, "bonded_neighbours_Å": {"Si81": "O85 1.65, O78 1.66, O57 1.75, F121 1.72, N109 1.80", "N109": "H117 1.02, H113 1.02, Si81 1.80", "F121": "Si81 1.72", "H122": "N123 1.01", "N123": "H122 1.01, H125 1.02, H126 1.04, H124 1.22", "H124": "N123 1.22"}, "bader_charges_e": {"Si81": 3.25, "N109": -1.56, "F121": -0.87, "H122": 0.45, "N123": -1.34, "H124": 0.53}, "gap_eV": {"r²SCAN+rVV10": 5.08, "HSE06-D3(BJ)": 5.63}, "dipole_e_Å": 1.62}, {"state": "intermediate 3", "is": "a minimum", "energy_eV": -0.96, "lengths_Å": {"Si81–F121": 1.7, "N123–H122": 1.01, "N109–H124": 1.05, "F121–H122": 3.76, "N123–H124": 1.84, "Si81–N109": 1.89}}, {"state": "intermediate 4", "is": "a minimum", "energy_eV": -1.15, "lengths_Å": {"Si81–F121": 1.64, "N123–H122": 1.02, "N109–H124": 1.01, "F121–H122": 3.83, "N123–H124": 3.52, "Si81–N109": 2.03}}, {"state": "saddle 3", "is": "a saddle", "energy_eV": -1.07, "lengths_Å": {"Si81–F121": 1.6, "N123–H122": 1.01, "N109–H124": 1.01, "F121–H122": 3.81, "N123–H124": 3.83, "Si81–N109": 2.47}, "angles_deg": {"H122–F121–Si81": 139, "N109–Si81–F121": 72, "F121–H122–N123": 19, "H124–N123–H122": 141, "N123–H124–N109": 82, "Si81–N109–H124": 104}, "bonded_neighbours_Å": {"Si81": "F121 1.60, O85 1.62, O57 1.62, O78 1.64", "N109": "H117 1.01, H124 1.01, H113 1.02", "F121": "Si81 1.60", "H122": "N123 1.01", "N123": "H125 1.01, H122 1.01, H126 1.02", "H124": "N109 1.01"}, "bader_charges_e": {"Si81": 3.25, "N109": -1.28, "F121": -0.86, "H122": 0.41, "N123": -1.3, "H124": 0.42}, "gap_eV": {"r²SCAN+rVV10": 5.1, "HSE06-D3(BJ)": 5.73}, "dipole_e_Å": 1.38}, {"state": "the path's end", "is": "a minimum", "energy_eV": -1.64, "lengths_Å": {"Si81–F121": 1.59, "N123–H122": 1.01, "N109–H124": 1.01, "F121–H122": 3.84, "N123–H124": 5.44, "Si81–N109": 4.35}, "bonded_neighbours_Å": {"Si81": "F121 1.59, O57 1.61, O78 1.61, O85 1.61", "N109": "H124 1.01, H113 1.02, H117 1.02", "F121": "Si81 1.59", "H122": "N123 1.01", "N123": "H125 1.01, H122 1.01, H126 1.02", "H124": "N109 1.01"}, "bader_charges_e": {"Si81": 3.26, "N109": -1.27, "F121": -0.85, "H122": 0.41, "N123": -1.27, "H124": 0.4}, "gap_eV": {"r²SCAN+rVV10": 5.21, "HSE06-D3(BJ)": 5.87}, "dipole_e_Å": 1.07}, {"state": "the surface after the step", "is": "a minimum", "lengths_Å": {"Si81–F121": 1.58}, "bonded_neighbours_Å": {"Si81": "F121 1.58, O78 1.61, O85 1.61, O57 1.61", "F121": "Si81 1.58"}, "bader_charges_e": {"Si81": 3.26, "F121": -0.85}, "gap_eV": {"r²SCAN+rVV10": 5.25, "HSE06-D3(BJ)": 5.91}, "band_edges_from_the_vacuum_eV": {"r²SCAN+rVV10": {"highest_filled": -5.85, "lowest_empty": -0.6}, "HSE06-D3(BJ)": {"highest_filled": -6.61, "lowest_empty": -0.7}}, "dipole_e_Å": 1.04}, {"state": "the first leaving gas", "is": "a molecule of NH₃", "lengths_Å": {"N109–H124": 1.01}, "stiff_vibrations_per_cm": [1662, 1662, 3443, 3565, 3565], "bonded_neighbours_Å": {"N109": "H124 1.01, H113 1.01, H117 1.01", "H124": "N109 1.01"}, "bader_charges_e": {"N109": -1.2, "H124": 0.39}, "homo_lumo_gap_eV": {"r²SCAN+rVV10": 6.21, "HSE06-D3(BJ)": 6.76}}, {"state": "the second leaving gas", "is": "a molecule of NH₃", "lengths_Å": {"N123–H122": 1.01}, "stiff_vibrations_per_cm": [1661, 1662, 3443, 3564, 3565], "bonded_neighbours_Å": {"H122": "N123 1.01", "N123": "H126 1.01, H125 1.01, H122 1.01"}, "bader_charges_e": {"H122": 0.39, "N123": -1.2}, "homo_lumo_gap_eV": {"r²SCAN+rVV10": 6.21, "HSE06-D3(BJ)": 6.76}}]}, "structures": {"about": "Positions in Å of the reacting groups and the atoms that hold them, with the vacuum along +z. The minima and saddles are r²SCAN+rVV10's. The slab is periodic in its plane, so two bonded atoms may be printed a cell apart.", "the path's start": "O57 5.35 11.06 11.71; O78 3.87 13.06 12.45; Si81 5.21 12.22 12.84; O85 6.47 13.24 12.81; N109 5.12 11.48 14.37; H113 5.78 10.72 14.45; H117 5.31 12.14 15.13; F121 5.23 13.81 16.25; H122 4.24 13.52 16.19; N123 2.91 12.96 16.00; H124 3.03 12.10 15.46; H125 2.30 13.57 15.43; H126 2.42 12.73 16.85", "saddle 1": "O57 5.37 11.08 11.76; O78 3.94 13.03 12.45; Si81 5.28 12.24 12.97; O85 6.66 13.07 12.81; N109 5.18 11.21 14.34; H113 5.70 10.35 14.22; H117 5.46 11.65 15.21; F121 5.06 13.73 14.64; H122 4.00 13.40 15.11; N123 2.92 13.01 15.50; H124 2.69 12.14 15.02; H125 2.21 13.71 15.22; H126 2.90 12.86 16.50", "saddle 2": "O57 5.38 11.04 11.87; O78 3.98 12.99 12.42; Si81 5.34 12.31 13.08; O85 6.88 12.82 12.73; N109 5.10 11.12 14.41; H113 5.08 10.13 14.15; H117 5.81 11.26 15.13; F121 5.27 13.49 14.33; H122 2.90 12.23 16.45; N123 2.99 12.23 15.44; H124 3.97 11.64 15.02; H125 3.03 13.19 15.10; H126 2.17 11.78 14.99", "saddle 3": "O57 5.41 11.11 11.94; O78 3.99 13.24 12.28; Si81 5.21 12.37 12.94; O85 6.44 13.43 12.93; N109 6.84 11.31 14.47; H113 6.69 10.33 14.66; H117 7.79 11.42 14.12; F121 4.49 12.11 14.35; H122 3.02 9.21 16.32; N123 3.57 9.72 15.64; H124 6.75 11.83 15.33; H125 4.05 10.46 16.13; H126 2.90 10.20 15.02", "the path's end": "O57 5.34 11.13 11.72; O78 3.84 13.18 12.39; Si81 5.16 12.35 12.76; O85 6.46 13.30 12.85; N109 8.86 12.16 15.05; H113 7.97 12.39 14.62; H117 9.31 11.50 14.42; F121 4.99 11.77 14.23; H122 2.96 9.30 16.36; N123 3.55 9.71 15.65; H124 8.64 11.63 15.89; H125 4.17 10.37 16.11; H126 2.95 10.27 15.04"}, "notes_on_the_results": {"doubts": ["Its top sheet keeps the crystal's tilts. In r²SCAN+rVV10 another pattern of tilts is lower, by 9 meV for each NH₂."]}, "run_times": ["search for the step's paths with the learned potential PET-MAD and D3(BJ) (126 atoms): 9,143 s on 16 vCPUs (AMD EPYC).", "starts for a second search with the learned potential PET-MAD and D3(BJ) (126 atoms): 577 s on 8 vCPUs (AMD EPYC).", "searches for saddles and their ends with a learned potential, and not DFT (126 atoms): 307 s on one shared H100.", "single points on a second search's paths with the learned potential PET-MAD and D3(BJ) (126 atoms): 411 s on 4 vCPUs (AMD EPYC).", "search for the lowest product with the learned potential PET-MAD and D3(BJ), 2 runs (122 to 126 atoms): 316 to 428 s each on 16 vCPUs (AMD EPYC, Intel Xeon).", "first guesses at the step's saddles with the learned potential PET-MAD and D3(BJ) (122 atoms): 294 s on 16 vCPUs (Intel Xeon).", "relaxations with a learned potential, and not DFT (118 atoms): 12 s on one shared H100.", "checks of the proposed structures with the learned potential PET-MAD and D3(BJ) (122 atoms): 41 s on 8 vCPUs (Intel Xeon).", "search for adsorbed complexes with the learned potential PET-MAD and D3(BJ), 3 runs (126 atoms): 563 to 643 s each on 16 vCPUs (Intel Xeon).", "single points of a molecule or a capped cluster in HSE06-D3(BJ), ωB97M-V, r²SCAN+rVV10, in a triple-zeta basis, in PySCF, 10 runs (2 to 16 atoms): 8 to 95 s each on 8 vCPUs (AMD EPYC, Intel Xeon).", "CCSD(T) of a molecule or a capped cluster in a triple-zeta basis, with MP2 in a quadruple-zeta one, in PySCF, 6 runs (2 to 10 atoms): 7 to 47 s each on 8 vCPUs (AMD EPYC, Intel Xeon).", "CCSD(T) of a molecule or a capped cluster in a triple-zeta basis, with MP2 in a quadruple-zeta one, in PySCF, 4 runs (16 atoms): 188 to 279 s each on 16 vCPUs (AMD EPYC, Intel Xeon)."]}